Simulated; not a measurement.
{"formula": "Bi2CdRhO6", "space_group": "R3", "property": "orbital make-up of the electronic states", "method": {"name": "r²SCAN, with Löwdin's projections of the states", "program": "our DFT code", "known_error": "In our tests on 61 crystals, our DFT code and VASP agreed within 0.05 eV on a centre and 1 point on a share nine times in ten, but another choice of orbitals often changes a share by 10 to 60% of itself, and typically moves a centre by 0.1 eV, or by 0.3 for an early metal's d and 0.7 for a metal's p."}, "notes": ["Our DFT code projects the states on free atoms' orbitals, made orthogonal by Löwdin's method, and our own script averages over energy, so counts and shares are approximate.", "A shell's centre is the mean energy of the middle 80% of its filled states, over all its element's atoms, and its marks are the means around their 10% and 90% points. Its count includes its share of the bonds, so a formally empty shell has one too.", "What a shell has below the lowest energy that is counted, as in the 2s bands of N, O and F, is left out, so its count can be short.", "In our tests against measurement (in arXiv:1505.05245 and arXiv:2007.11150), r²SCAN put the d states of Zn and Cd 1.6 to 3.2 eV too high.", "Energies are from the Fermi level, and states are counted down to −12 eV, or −17 for Bi 6s and Cd 4d. A shell may have gaps between its marks, so its centre is a mean and needn't be a level. Weight in a distant band can pull a mark far out, and the centre too.", "Densities of states are of both spins, and are converged to about 5%, except beside narrow peaks and in dips. Those at the Fermi level are averaged over about 0.1 eV, so beside a steep edge they take in its tail.", "The rest of the states lies in shells that aren't named, such as most elements' outer s, or in no orbital, as between the atoms. Most metals' empty p shells aren't projected on, so their neighbours' counts and shares take in part of that weight.", "These states are calculated without spin–orbit coupling, which would split Bi 6p.", "The remaining notes are on the crystal's structure and ground state.", "Without a U, r²SCAN can turn an insulating oxide or halide with moments into a metal.", "The magnetic orders were compared without spin–orbit coupling, which is strong on Rh, and can change which is lowest.", "r²SCAN can give a metal moments that are too large, or that the real one lacks, and can choose the wrong order."], "caution": "The crystal's structure or ground state is in some doubt; see the notes after the results.", "structure": {"cell": {"a": 5.763, "c": 14.294}, "sites": [["Bi", "3a", 0, 0, 0], ["Bi", "3a", 0, 0, 0.4903], ["Cd", "3a", 0, 0, 0.2235], ["Rh", "3a", 0, 0, 0.7043], ["O", "9b", 0.069, 0.3384, 0.774], ["O", "9b", 0.085, 0.6976, 0.2815]], "relaxed_in": "r²SCAN", "starting_structure": "a calculated one from the Alexandria database"}, "values": {"filled_shells": {"Bi 6s": {"electrons_per_atom": 1.8, "centre_eV": -9.26, "lower_mark_eV": -10.9, "upper_mark_eV": -1.9}, "Bi 6p": {"electrons_per_atom": 1.3, "centre_eV": -4.5, "lower_mark_eV": -6.6, "upper_mark_eV": -1.6}, "Cd 4d": {"electrons_per_atom": 9.9, "centre_eV": -7.81, "lower_mark_eV": -8.1, "upper_mark_eV": -5.7}, "Rh 4d": {"electrons_per_atom": 7.1, "centre_eV": -2.99, "lower_mark_eV": -6.1, "upper_mark_eV": -0.4}, "O 2p": {"electrons_per_atom": 5.0, "centre_eV": -3.69, "lower_mark_eV": -6.7, "upper_mark_eV": -1.4}}, "states_at_the_fermi_level_per_eV_per_atom": 0.17, "mean_states_per_eV_per_atom_in_ranges_from_the_fermi_level": {"−1.5 to 0 eV": 0.44, "−0.3 to 0 eV": 0.51, "0 to 0.3 eV": 0.29, "0 to 1.5 eV": 0.071}, "shares_at_the_fermi_level_percent": {"O 2p": 47, "Rh 4d": 39, "Bi 6s": 6, "Bi 6p": 4, "Cd 4d": 1, "the rest": 3}, "states_at_the_fermi_level_per_eV_per_atom_of_its_element": {"Bi 6s": 0.049, "Bi 6p": 0.036, "Cd 4d": 0.009, "Rh 4d": 0.66, "O 2p": 0.13}}, "ground_state": {"method": "r²SCAN", "program": "our DFT code", "energy_above_hull_meV_per_atom": 67, "magnetic_order": "ferromagnetic"}, "notes_on_the_results": {"notes": ["Within 1.5 eV of the Fermi level the density of states, per eV and atom and averaged over about 0.1 eV, is highest (0.62) at −0.50 eV. Unaveraged, it is under 0.002, as in a gap or a very light band, from about +0.39 to +1.29 eV.", "The remaining notes are on the crystal's structure and ground state.", "The Rh ions lie on a symmetry axis and, by a rough count from the net moment, may have their d level partly filled, and no run started from a Jahn–Teller distortion that alternates from ion to ion. So r²SCAN could have missed a gap that needs such a distortion, or an order of the orbitals or charges.", "Spin–orbit coupling takes the ground state's density of states at the Fermi level from 0.17 to 0.22 per eV per atom."]}, "run_times": {"this_property": ["Our DFT code, r²SCAN single point with density of states (10 atoms, 8×8×8 k-mesh, 14×14×14 k-mesh for the density of states, spin-polarised): 2.9 min on 16 vCPUs (Intel Xeon)."]}}